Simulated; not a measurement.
{"formula": "FeIr3", "space_group": "C2/m", "property": "Bader charges", "method": {"name": "r²SCAN, with Bader's analysis of the density", "program": "our DFT code", "known_error": "In our tests on over 100 crystals, our DFT code's and VASP's mean charges of an element differed by 0.01 e in the median, and by about 0.3 e at most, in perchlorates, where our DFT code's match a calculation with all the electrons."}, "notes": ["A Bader charge is not an oxidation state: in a salt it's usually smaller, and in an alloy it also counts how the atoms share the space.", "Our own script averages the atoms' charges, and gives any maximum of the density on a bond between two like atoms of a non-metal or metalloid to those atoms.", "Electrons between the atoms, as in an electride, count as an atom's unless the density has a maximum there.", "The values leave out spin–orbit coupling.", "The remaining notes are on the crystal's structure and ground state.", "r²SCAN puts the magnetic metals Cr, Fe and Co too low in energy beside many of their compounds, so one that has been made can seem unstable, most of all where that element is among its competing phases.", "r²SCAN can give a metal moments that are too large, or that the real one lacks, and can choose the wrong order."], "values": {"mean_charges_e": {"Fe": 0.79, "Ir": -0.26}, "mean_basin_volumes_Å3": {"Fe": 9.5, "Ir": 15.2}}, "structure": {"cell": {"a": 8.915, "b": 2.712, "c": 4.642, "beta": 100.72}, "sites": [["Fe", "2a", 0, 0, 0], ["Ir", "2d", 0, 0.5, 0.5], ["Ir", "4i", 0.251, 0, 0.7518]], "relaxed_in": "r²SCAN", "starting_structure": "a calculated one from the Alexandria database"}, "ground_state": {"method": "r²SCAN", "program": "our DFT code", "energy_above_hull_meV_per_atom": 17, "magnetic_order": "antiferromagnetic"}, "run_times": {"this_property": ["Our DFT code, r²SCAN single point with Bader charges (16 atoms, 1,080 k-points, spin-polarised): 3.2 min on 16 vCPUs (Intel Xeon)."]}}